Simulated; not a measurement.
{"formula": "Cu2CdGeTe4", "space_group": "I-42m", "property": "point defect", "of": {"defect": "Sb on Ge's site"}, "method": {"name": "HSE06 supercell at one k-point, with the atoms held where r²SCAN+rVV10 left them after a search in PBEsol, and corrected for its size", "program": "VASP 6.6.1, with our DFT code for the band gap and the permittivities, our DFT code for the step to the valence-band top, and pydefect 0.10.1 for the correction", "known_error": "Twenty donors' levels were 0.13 eV from measured ones on average, but the eight deeper than 0.1 eV were 0.3 off and the worst 1.2. Any check of this hybrid's levels against measurement, here or in the notes, used r²SCAN's step from the supercell's highest filled level to the valence-band top. None was repeated with the hybrid's own step, which is used here. That step is calculated in our DFT code, and is taken to be the same in VASP."}, "notes": ["Charges from +1 to −1 were calculated, in a supercell of 48 atoms whose images lie 11.4 Å apart. There, at one mean-value k-point, away from Γ, VASP relaxed eight defect structures with PBEsol, and then, with r²SCAN+rVV10, the best at each charge that the defect held. A relaxation stops, often at its first step in the second functional, once it is predicted to gain under 4 meV more in the first or 8 meV in the second, and that gain is counted. One that runs out of steps may have up to 50 meV left. The size correction (after Kumagai and Oba) uses a static permittivity of 13.0 to 13.9 by axis, from our DFT code's perturbation theory with r²SCAN. That functional gives this crystal a direct gap of only 0.22 eV, so the permittivity is a rough one, from a coarse k-mesh that avoids the points of high symmetry.", "Only the nearest neighbours are listed, so longer bonds may be left out.", "The remaining notes are on the crystal's structure and ground state.", "r²SCAN+rVV10 puts Cu's and Ag's filled d levels too high, so such a compound's gap is typically 0.6 to 1.1 eV too narrow, and can close.", "With spin–orbit coupling a gap in r²SCAN+rVV10 is usually too narrow, so it needn't be nearer the real one than the gap without."], "caution": "Some of these results are doubtful; see the notes after them.", "structure": {"cell": {"a": 6.151, "c": 11.914}, "sites": [["Cu", "4d", 0, 0.5, 0.25], ["Cd", "2a", 0, 0, 0], ["Ge", "2b", 0, 0, 0.5], ["Te", "8i", 0.2359, 0.2359, 0.3623]], "relaxed_in": "r²SCAN+rVV10", "starting_structure": "a calculated one from the Materials Project"}, "values": {"host_band_gap_eV": 0.68, "stable_charges": [1, 0], "transition_levels": [{"charges": "+1/0", "above_valence_band_eV": 0.51, "below_conduction_band_eV": 0.18}]}, "ground_state": {"method": "r²SCAN+rVV10", "program": "our DFT code", "energy_above_hull_meV_per_atom": 13, "magnetic_order": "none"}, "notes_on_the_results": {"notes": ["VASP then ran HSE06 on three of the defect's structures and on the perfect cell, with the atoms held. Those are the states that were stable in r²SCAN or might become so, and the hybrid hasn't tested any other charge. The valence-band top is the perfect cell's highest level, moved by HSE06's own step from its k-point to the true top, and the gap of 0.7 eV is HSE06's by our DFT code. Spin–orbit coupling is left out, and may narrow that gap by up to a few tenths of an eV. The step from the perfect cell's highest filled level to the valence-band top is 0.19 eV, by two HSE06 runs in our DFT code on r²SCAN+rVV10's structures: the perfect supercell at its one k-point, and the crystal's own cell on a k-mesh. Having only one k-point shifts that level, usually downwards through the exact exchange, and counting the step from it cancels that error.", "As the Fermi level rises through the gap, the defect's charge goes from +1 to 0. (+1/0) lies 0.51 eV above the valence-band top and 0.18 eV below the conduction-band bottom. No negative state was found to be stable in the gap (though the crossing (0/−1) lies only 0.21 eV inside the conduction band).", "Counting from the valence-band top, the study from r²SCAN+rVV10's energies, in the same gap, has (+1/0) at 0.48 eV.", "At a charge of +1, it has 4 Te at 2.79 Å, where Ge had 4 Te at 2.63 Å. At a charge of 0, with one unpaired electron and 65% of the atoms' spin on four Te, it has 4 Te at 2.87 Å, where Ge had 4 Te at 2.63 Å.", "Not every starting structure settled in the search for a distortion that traps an electron at a charge of +1, so a lower state at a charge of 0 may have been missed."]}, "run_times": {"this_property": ["Our DFT code, r²SCAN single point, 2 runs (8 atoms): 18 s (75 k-points) and 19 s (200 k-points) on 4 vCPUs (Intel Xeon).", "Our DFT code, r²SCAN single point with band energies, 5 runs (8 atoms): from 10 s (5×5×5 k-mesh, bands at 7 k-points) to 24 s (75 k-points, bands at 4 k-points) on 4 vCPUs, summing to 88 s.", "Our DFT code, HSE06 single point with band energies, 2 runs (8 atoms, 75 k-points): 49 s (bands at 3 k-points) and 61 s (bands at 1 k-point) on 16 vCPUs.", "Our DFT code, HSE06 single point (8 atoms, 75 k-points): 29 s on 16 vCPUs (AMD EPYC).", "Our DFT code, r²SCAN DFPT permittivity and Born charges with their ground state (8 atoms, 32 k-points): 5.6 min on 4 vCPUs (AMD EPYC 9R45).", "Our DFT code, r²SCAN DFPT Γ-point phonons with their ground state (8 atoms, 32 k-points): 66 min on 4 vCPUs (AMD EPYC 7R43).", "pydefect, finite-size charge corrections, 10 runs: 2 s each on 4 vCPUs, summing to 20 s.", "Our DFT code, HSE06 single point of the perfect supercell for the step to the valence-band top (48 atoms, 1 k-point): 53 s on 16 vCPUs (Intel Xeon).", "Our DFT code, HSE06 single point with band edges for the step to the valence-band top (8 atoms, 125 k-points): 98 s on 16 vCPUs (Intel Xeon).", "Its runs, timed or not, include those on the perfect crystal, and the semilocal search for the defect's structures."]}}